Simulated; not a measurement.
{"formula": "CoTcO4Br", "space_group": "P-1", "property": "Bader charges", "method": {"name": "r²SCAN+U+rVV10 (U = 2.3 eV on Co), with Bader's analysis of the density", "program": "our DFT code", "known_error": "In our tests on over 100 crystals, our DFT code's and VASP's mean charges of an element differed by 0.01 e in the median, and by about 0.3 e at most, in perchlorates, where our DFT code's match a calculation with all the electrons."}, "notes": ["Sites are numbered by element in the order of the structure's list, and are given only where an element's atoms differ by 0.05 e or more.", "A Bader charge is not an oxidation state: in a salt it's usually smaller, and in an alloy it also counts how the atoms share the space.", "Our own script averages the atoms' charges, and gives any maximum of the density on a bond between two like atoms of a non-metal or metalloid to those atoms.", "The remaining notes are on the crystal's structure and ground state.", "In our tests on oxides, the gap in r²SCAN with a U missed measured ones by 0.5 eV on average, and was about as often too wide as too narrow.", "r²SCAN+U+rVV10 can choose the wrong magnetic order, or give one to a crystal that really has none.", "With a U, an order of the d orbitals can distort a crystal far more than it really does."], "caution": "The crystal's structure or ground state is in some doubt; see the notes after the results.", "structure": {"cell": {"a": 6.015, "b": 6.23, "c": 6.847, "alpha": 103.81, "beta": 109.15, "gamma": 98.05}, "sites": [["Co", "2i", 0.1766, 0.3883, 0.3859], ["Tc", "2i", 0.1783, 0.2369, 0.8405], ["O", "2i", 0.0296, 0.9566, 0.7116], ["O", "2i", 0.0984, 0.4048, 0.6646], ["O", "2i", 0.1048, 0.3329, 0.063], ["O", "2i", 0.4774, 0.2551, 0.9212], ["Br", "2i", 0.4586, 0.7697, 0.5733]], "relaxed_in": "r²SCAN+U+rVV10 (U = 2.3 eV on Co)", "starting_structure": "a calculated one from the Alexandria database"}, "values": {"mean_charges_e": {"Co": 1.37, "Tc": 2.62, "O": -0.86, "Br": -0.53}, "charges_of_unlike_sites_e": {"O1": -0.87, "O2": -0.99, "O3": -0.88, "O4": -0.71}, "mean_basin_volumes_Å3": {"Co": 10.1, "Tc": 11.0, "O": 15.5, "Br": 31.2}}, "ground_state": {"method": "r²SCAN+U+rVV10", "program": "our DFT code", "energy_above_hull_meV_per_atom": 30, "magnetic_order": "antiferromagnetic", "kind_of_order_is_decided_in_this_method": false}, "notes_on_the_results": {"notes": ["The remaining notes are on the crystal's structure and ground state.", "The crystal's relaxation began in space group C2/m with 14 atoms in the primitive cell, and didn't keep that symmetry.", "The magnetic order is undecided, since the lowest states are too close to rank with confidence.", "The gap depends on the order: in r²SCAN+U+rVV10 and on the same k-points, another state, with a net moment of 3.0 μB per formula unit, has a gap that is 0.22 eV narrower."]}, "run_times": {"this_property": ["Our DFT code, r²SCAN+U+rVV10 single point with Bader charges (28 atoms, 90 k-points, spin-polarised): 2.7 min on 16 vCPUs (Intel Xeon)."]}}